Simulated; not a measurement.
{"formula": "Ba2SnO4", "space_group": "I4/mmm", "property": "point defect", "of": {"defect": "Sn vacancy"}, "method": {"name": "r²SCAN supercell at one k-point, searched from several starting structures in PBEsol, corrected for its size, and set against HSE06's band edges", "program": "VASP 6.6.1, with our DFT code for the band edges and the permittivity, and pydefect 0.10.1 for the correction", "known_error": "This sort of defect wasn't checked systematically, but donors' levels deeper than 0.1 eV were 0.4 eV from measured ones on average, and anion vacancies' 0.6 eV; formation energies were 0.5 eV off for Schottky and Frenkel pairs, nearly all in halides, and a like calculation of neutral oxygen vacancies was 0.8 eV off."}, "notes": ["Charges from +4 to −4 were calculated, in a supercell of 63 atoms whose images lie 11.1 Å apart. There, at one mean-value k-point, away from Γ, VASP relaxed 42 defect structures with PBEsol, and then, with r²SCAN, the best at each charge that the defect held. A relaxation stops, often at its first step in the second functional, once it is predicted to gain under 4 meV more in the first or 8 meV in the second, and that gain is counted. One that runs out of steps may have up to 50 meV left. The size correction (after Kumagai and Oba) uses a static permittivity of 12.9 to 19.6 by axis.", "Only the nearest neighbours are listed, so longer bonds may be left out.", "The remaining notes are on the crystal's structure and ground state.", "The gap in r²SCAN is typically 20 to 30% too narrow, by our tests."], "caution": "Some of these results are doubtful; see the notes after them.", "values": {"stable_charges": null, "transition_levels": null, "formation_energy_with_fermi_level_at_valence_band_top_eV": null, "formation_energy_with_fermi_level_in_mid_gap_eV": null}, "structure": {"cell": {"a": 4.158, "c": 13.315}, "sites": [["Ba", "4e", 0, 0, 0.3539], ["Sn", "2a", 0, 0, 0], ["O", "4c", 0, 0.5, 0], ["O", "4e", 0, 0, 0.1552]], "relaxed_in": "r²SCAN", "starting_structure": "a measured one from the Crystallography Open Database"}, "ground_state": {"method": "r²SCAN", "program": "our DFT code", "energy_above_hull_meV_per_atom": 0, "magnetic_order": "none"}, "notes_on_the_results": {"notes": ["The band edges are HSE06's, by our DFT code, 4.4 eV apart. Aligned by the mean electrostatic potential, HSE06's valence-band top lies 0.77 eV below r²SCAN's, and its conduction-band bottom 0.16 eV above r²SCAN's, whose gap is 3.44 eV with the supercell's settings. These values leave out spin–orbit coupling, which hardly changes the ground state's gap. Unless it is said below, a deep level stays put while those edges move, so its depth changes by that edge's shift.", "The defect's levels aren't settled, since at a charge of −3 a run didn't finish or didn't settle.", "The study goes on without counting those runs of the defect, so none of the numbers below is settled. As the Fermi level rises through the gap, the defect's charge goes from 0 to −1, then −3, then −4. (0/−1) isn't settled: at a charge of 0, a further hole may well be held like the one before it, but this method can't show by how much. (−1/−3) isn't settled: at a charge of −2, a further hole may well be held like the one before it, but this method can't show by how much. The charge of −1 may not be stable at all, since the state at a charge of −2 may lie lower. (−3/−4) lies 2.61 eV above the valence-band top and 1.76 eV below the conduction-band bottom: its hole traps itself on a single O (one with 5 Ba neighbours). That comes from the closed shell's own orbital, counted from the band edge, which avoids the self-interaction that spreads such a carrier. This level moves with that edge, so HSE06's shift is no part of its depth. It isn't known whether the defect can turn positive.", "At a charge of −4, its 6 nearest O (at first 2.08 Å away) move by 0.1 to 0.4 Å outwards. At a charge of −1, with one unpaired electron and 86% of the atoms' spin on three O, one O atom nearby moves 1.0 Å, and then has 1 O at 1.42 Å, while one other O atom moves 0.6 Å. At a charge of −3 the defect has the trapped hole. 78% of its orbital is on one O, with 13% on one Ba nearby. The O's 5 bonds to Ba, of 2.40 to 2.75 Å, lengthen by between 0.02 and 0.16 Å.", "Formation energy, not settled: 3.35 eV with the Fermi level in mid-gap (6.77 eV or less at the valence-band top and −4.97 eV at the conduction-band bottom), under the conditions of growth that favour the defect most, with a chemical potential, counted from the element at 0 K, of −5.04 eV for Sn, in equilibrium with O₂ gas at 1000 K and 1 bar and solid BaO from the Materials Project. Under the conditions that favour it least, it costs 5.04 eV more. Where the energy is below zero, the defect would form until it had moved the Fermi level.", "At a charge of −3 the defect can capture an electron from the conduction-band bottom, which frees 1.76 eV. Its luminescence isn't settled, since its levels aren't, so these numbers are only for information. The atoms then move, by 4.4 amu^½ Å in mass-weighted distance, and give 0.76 eV to phonons, so the emission peaks at 1.01 eV. Of that relaxation, 0.24 eV is the correction for the cell's size, mostly for the ions' polarisation beyond it. The motion and its forces are only those within the cell. By the forces that set off that motion, the phonons' mean energy is 32 meV, and so the Huang–Rhys factor is 23. That makes the band 0.37 eV wide at half its height in the cold, and 0.49 eV at 300 K. The two states' parabolas cross 0.33 eV up, which is the classical barrier to capture without light. Any error in HSE06's gap passes into these energies.", "At a charge of +2 at least one starting structure didn't settle, or rearranged the whole cell, and is left out. At a charge of −2 or above, the vacancy's holes can bond the anions around it in many ways. So further starting structures brought those anions together, or moved one towards the empty site. The most promising new structures, if any, were also relaxed in r²SCAN, and count where it finds them clearly lower. A still lower one isn't ruled out.", "These further numbers aren't settled. States at a charge of +3, +1, 0 and −2 aren't counted, since this method can't put a further, loosely held hole on the same footing as the trapped first one. If they are counted, then by r²SCAN's own states, at +4, +3, +2, +1, 0, −1, −2 and −4, without the trapped one, (+3/+1) lies 0.86 eV above the valence-band top, (+1/0) lies 1.45 eV above the valence-band top, (0/−2) lies 1.50 eV above the valence-band top, the metastable (0/−1) lies 1.80 eV above the valence-band top and (−2/−4) lies 2.15 eV below the conduction-band bottom."]}, "run_times": {"this_property": ["Our DFT code, r²SCAN single point (7 atoms, 72 k-points): 4 s on 4 vCPUs (AMD EPYC).", "Our DFT code, HSE06 single point with band energies (7 atoms, 75 k-points, bands at 4 k-points): 38 s on 16 vCPUs (AMD EPYC).", "Our DFT code, r²SCAN single point with band energies (7 atoms, 147 k-points, bands at 4 k-points): 6 s on 4 vCPUs (Intel Xeon 6975P-C).", "Our DFT code, r²SCAN DFPT Γ-point phonons, permittivity and Born charges with their ground state (7 atoms, 72 k-points, further k-points of its own for the field's response): 27 s on 4 vCPUs (AMD EPYC).", "pydefect, finite-size charge corrections, 45 runs: 2 to 3 s each on 4 vCPUs, summing to 93 s.", "Its runs, timed or not, include those on the perfect crystal, and any on an element, but not those behind its hull of competing phases."]}}